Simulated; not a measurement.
{"formula": "GdPtAl", "space_group": "Pnma", "property": "magnetic ground state among collinear orders", "method": {"name": "r²SCAN", "program": "dft", "known_error": "On compounds whose moments are Gd's in our tests, it told rightly whether a magnet has a net moment or is an antiferromagnet in 74 of 88, and gave a net moment to 14 of the 68 antiferromagnets. Its competing phases and elements may have used one too. Put on one zero, their energies agreed within 0.13 meV per atom in nine of ten, but about one magnetic run in fifty ended in another state."}, "notes": ["The moments are spins alone, and a site's is that within a sphere whose radius is about 0.4 of its atom's shortest bond.", "The values with spin–orbit coupling rest on a further run, with no atom moved and the spins started along c. All the others leave it out.", "r²SCAN can choose the wrong magnetic order in a metal."], "caution": "Some of these results are doubtful; see the notes after them.", "values": {"magnetic_order": "antiferromagnetic", "kind_of_order_is_decided_in_this_method": true, "net_moment_μB_per_formula_unit": 0.0, "site_moments_μB": {"Gd": [7.1, -7.1]}, "with_spin_orbit": {"sizes_of_spin_moments_μB": {"Gd": 7.06}}, "without_it_on_the_same_k_points": {"sizes_of_spin_moments_μB": {"Gd": 7.1}}, "list_of_orders": [{"order": "the ground state's order (spins opposed in half of the Gd–Gd pairs at 3.59 Å, all at 3.66 Å and all at 4.41 Å)", "energy_meV_per_magnetic_atom": -9.0}, {"order": "spins opposed in half of the Gd–Gd pairs at 3.59 Å, half at 3.66 Å and all at 4.41 Å", "energy_meV_per_magnetic_atom": -3.2}, {"order": "parallel spins", "energy_meV_per_magnetic_atom": 0}, {"order": "spins opposed in none of the Gd–Gd pairs at 3.59 Å, half at 3.66 Å and none at 4.41 Å", "energy_meV_per_magnetic_atom": 2.6}, {"order": "spins opposed in all of the Gd–Gd pairs at 3.59 Å, all at 3.66 Å and none at 4.41 Å", "energy_meV_per_magnetic_atom": 6.5}]}, "structure": {"cell": {"a": 7.013, "b": 4.424, "c": 7.725}, "sites": [["Gd", "4c", 0.0294, 0.25, 0.1812], ["Pt", "4c", 0.2775, 0.25, 0.8851], ["Al", "4c", 0.1439, 0.25, 0.5654]], "relaxed_in": "r²SCAN", "starting_structure": "a calculated one from the Open Quantum Materials Database"}, "ground_state": {"method": "r²SCAN", "program": "dft", "energy_above_hull_meV_per_atom": 0}, "notes_on_the_results": {"notes": ["By their coarse meshes of k-points, the list's energies can be several meV off.", "Learned potentials relaxed some other structures of this formula and put them higher, and DFT didn't calculate them, so one may still be lower.", "Spins are opposed in half of the Gd–Gd pairs at 3.59 Å and in all at 3.66 Å. The spins form (210) layers 1.1 to 1.7 Å apart, two up and two down.", "This is the lowest state found from ten collinear starts. The list's distances and energies, per Gd, are from rougher runs with fewer k-points, on the structure relaxed from parallel spins. With the two compared states relaxed and with the full k-points, this state lies 7.4 meV per Gd below parallel spins. The list leaves out further states, from +6.4 up."]}}